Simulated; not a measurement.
{"formula": "SbAsTeSe2", "space_group": "R3m", "property": "relaxed structure and formation energy", "method": {"name": "r²SCAN+rVV10", "program": "dft", "known_error": "On layered crystals in our tests, it missed measured formation enthalpies by 0.08 eV per atom and volumes by 1.9% on average. Its competing phases and elements may have used one too. Put on one zero, their energies agreed within 0.13 meV per atom in nine of ten, but about one magnetic run in fifty ended in another state."}, "notes": ["A learned potential took the relaxation's first steps, and DFT finished it. No distortion of lower symmetry was looked for, except any that an order of spins or orbitals brings, so the crystal may be unstable against one.", "The values with spin–orbit coupling rest on a further run, with no atom moved. All the others leave it out.", "The hull is built from a list of measured and predicted phases of these elements, in the same method. Most of those were relaxed by a learned potential and then loosely by DFT, which in a few left the potential's cell as it was.", "A label such as Se1 counts that element's sites, in the structure's order.", "Our list of phases has no other structure of this formula, so none was compared.", "Its two gaps alone don't show whether spin–orbit coupling has inverted the bands.", "Without spin–orbit coupling, a narrow gap in r²SCAN+rVV10 of a compound of Sb, Te, Hg or Tl can be too wide as well as too narrow.", "With spin–orbit coupling a gap in r²SCAN+rVV10 is usually too narrow, unless the bands are inverted, so it needn't be nearer the real one than the gap without."], "caution": "Some of these results are doubtful; see the notes after them.", "values": {"formation_energy_eV_per_atom": -0.163, "energy_above_hull_meV_per_atom": 6, "cohesive_energy_eV_per_atom": 2.92, "band_gap_eV": 0.28, "gap_is_direct": true, "least_direct_gap_eV": 0.28, "density_g_per_cm3": 5.97, "volume_Å3_per_atom": 26.82, "magnetic_order": "none", "formation_energy_with_spin_orbit_eV_per_atom": -0.158, "band_gap_with_spin_orbit_eV": 0.15, "least_direct_gap_with_spin_orbit_eV": 0.15, "dimensions_of_bonding": 2, "is_polar": true, "nearest_neighbours_Å": {"Sb–Se": 2.79, "As–Te": 2.8, "As–Se": 2.87}, "neighbours": {"Sb": "6 Se (3 at 2.79 and 3 at 2.95 Å) [SbSe₆ octahedron, angles 85 to 92°]", "As": "3 Te at 2.80 Å and 3 Se at 2.87 Å", "Te": "3 As at 2.80 Å", "Se1": "3 Sb at 2.79 Å", "Se2": "3 As at 2.87 Å and 3 Sb at 2.95 Å"}, "shortest_distances_of_other_pairs_Å": {"Sb–Sb": 3.99}, "lowest_mixture_of_other_formulas": [{"formula": "Sb2Se3", "space_group": "Pnma", "share_of_atoms": 0.5, "formation_energy_eV_per_atom": -0.289, "structure_is_from": "the Materials Project"}, {"formula": "As2Te3", "space_group": "C2/m", "share_of_atoms": 0.333, "formation_energy_eV_per_atom": -0.007, "structure_is_from": "the Materials Project"}, {"formula": "As2Se3", "space_group": "P2_1/c", "share_of_atoms": 0.167, "formation_energy_eV_per_atom": -0.137, "structure_is_from": "the Materials Project"}], "energy_above_that_mixture_meV_per_atom": 6}, "structure": {"cell": {"a": 3.994, "c": 29.117}, "sites": [["Sb", "3a", 0, 0, 0], ["As", "3a", 0, 0, 0.2115], ["Te", "3a", 0, 0, 0.8235], ["Se", "3a", 0, 0, 0.3875], ["Se", "3a", 0, 0, 0.6035]], "relaxed_in": "r²SCAN+rVV10", "before_relaxation": {"source": "a calculated one, made by putting other elements into a structure from the Materials Project or the Crystallography Open Database and relaxing it with the learned potential PET-OMat", "space_group": "R3m", "cell": {"a": 4.047, "c": 29.994}, "sites": [["Sb", "3a", 0, 0, 0], ["As", "3a", 0, 0, 0.215], ["Te", "3a", 0, 0, 0.8285], ["Se", "3a", 0, 0, 0.3859], ["Se", "3a", 0, 0, 0.6043]]}}, "notes_on_the_results": {"notes": ["With a gap as narrow as this crystal's, r²SCAN+rVV10 can put the wrong valley lowest, as it does in Ge.", "Through its 6 Se, Sb shares edges with 6 Sb. Through its 3 As, Te shares corners with 6 Te (Te–As–Te 91°).", "The strongest bonds, judged by their lengths, form layers, and the shortest contact between those is Te–Se at 3.78 Å.", "The formation energy is relative to rhombohedral Sb, grey As, trigonal Te and trigonal Se.", "No moments survive from a start with parallel spins.", "The band gap is direct, at Γ."]}, "run_times": {"relaxation_and_ground_state": ["r²SCAN+rVV10 single point, 4 runs (5 atoms, 100 k-points): from 6 s (light settings) to 10 s (spin-polarised) on 4 vCPUs (AMD EPYC), summing to 30 s.", "r²SCAN+rVV10 relaxation (5 atoms, 147 k-points, 8 steps): 18 s on 4 vCPUs (AMD EPYC).", "r²SCAN+rVV10 relaxation (5 atoms, 392 k-points, 8 steps): 13 s on 16 vCPUs (AMD EPYC).", "r²SCAN+rVV10 single point with band energies, 3 runs (5 atoms, 200 k-points): from 9 s (bands at 3 k-points) to 19 s (bands at 104 k-points) on 4 vCPUs (AMD EPYC), summing to 37 s.", "r²SCAN+rVV10+SOC single point with band energies (5 atoms, 100 k-points, bands at 8 k-points): 13 s on 4 vCPUs (AMD EPYC).", "r²SCAN+rVV10+SOC single point with band energies (5 atoms, 100 k-points, with a search for the band edges over many further k-points): 18 s on 16 vCPUs (AMD EPYC).", "Together these used 15 vCPU-minutes."]}}